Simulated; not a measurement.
{"material": "amorphous Ga₀.₇Tb₀.₃O₁.₅ on 4H-SiC", "family": "amorphous insulators on GaN and silicon carbide", "design": {"channel": "4H-SiC", "host": "Ga", "guest": "Tb", "share": 0.3, "nitrogen": 0}, "what": "one cell of amorphous Ga₀.₇Tb₀.₃O₁.₅", "formula": "Ga32Tb14O69", "method": "Quenched from the melt with the learned potential PET-MAD, which also gave the vibrations, and relaxed with its cell in r²SCAN (our DFT code). The gap with vibrations is from one snapshot, so its difference from the gap at rest is noisy. A gap is at Γ. It passes over one filled level for every 20 anions, and up to as many empty ones that are spread over fewer than ten atoms. The optical permittivity is from r²SCAN in VASP.", "check_against_measurements": {"summary": "Barriers for holes were compared with 18 photoemission values from three groups, mostly of simple oxides on GaN. A change of insulator within one group's values was 0.63 eV off, against 1.03 eV for predicting no change, but among the metal oxides alone it was hardly better than predicting no change. Barriers for electrons failed the same check (1.6 eV off, no better than no change), and oxynitrides, the interface's own dipole and the other properties are unchecked.", "properties": {"barrier for holes": {"bar": "missed, with an error in a change of 0.63 eV, where 0.5 was allowed and predicting no change gives 1.03", "least_change_taken_as_resolved": "0.65 eV"}}, "failed": {"barrier for electrons": "an error in a change of 1.63 eV, against a bar of 0.50 and 1.60 for predicting no change"}}, "known_limit": "Against 12 measured cases on GaN and SiC, ten of this method's conduction edges were within about 0.8 eV, as often high as low. MgO's was about 3 eV too low, and that of an oxide of Al and Ti 1.5 eV too high. So a change in the barrier for electrons between insulators was no better than predicting none. Where our DFT code holds a lanthanide's 4f shell in the core, it uses pslibrary's PAW files with an added f projector. That projector was set by agreement with VASP, so a repeat in VASP isn't wholly independent.", "caveats": ["The learned potential treated Tb as Y. DFT has Tb with its 4f shell in the core, so the edges leave out any 4f levels.", "By our own rule, a cell is partly crystallised if its cations' strongest Bragg peak is over half a perfect crystal's. Glassy ones have 0.15 to 0.4 of it, and some lie between.", "The hybrid's gaps of these glasses can miss those of real films by about 2 eV either way. Silica's is 9.9 eV against a measured 8.9 (Afanas'ev and Stesmans, 2000), and MgO's barriers on GaN are 2.3 eV for holes and 0.1 for electrons, against a measured 1.2 and 2.8 (Supardan and colleagues, 2019)."], "quench_ps": 13.8, "partly_crystallised": false, "density_g_cm3": 5.864, "optical_permittivity_zz": 3.455, "gap_ev": {"r2scan": 2.994, "hse06": 4.086, "dielectric_dependent_pbe0": 5.202, "dielectric_dependent_pbe0_with_vibrations": 5.017}, "cations": {"Ga": {"anions_around": 4.219, "median_bond_angstrom": 1.866}, "Tb": {"anions_around": 6.5, "median_bond_angstrom": 2.315}}, "largest_force_left_ev_angstrom": 0.044, "structure_from_learned_potential": {"lattice_angstrom": [[11.622, 0.0, 0.0], [0.0, 11.622, 0.0], [0.0, 0.0, 11.622]], "sites_fractional": [["Ga", 0.0175, 0.1763, 0.5208], ["O", 0.1943, 0.2779, 0.0625], ["O", 0.6882, 0.1712, 0.7979], ["O", 0.4857, 0.7403, 0.451], ["O", 0.6264, 0.7168, 0.6949], ["O", 0.0405, 0.1272, 0.9879], ["Ga", 0.6516, 0.0794, 0.1908], ["Ga", 0.7702, 0.4506, 0.92], ["O", 0.6731, 0.5913, 0.9291], ["Tb", 0.4167, 0.5687, 0.5176], ["O", 0.5478, 0.0142, 0.5278], ["O", 0.5984, 0.5311, 0.45], ["Tb", 0.5531, 0.4956, 0.0539], ["Tb", 0.1906, 0.8713, 0.2304], ["Tb", 0.906, 0.9545, 0.0649], ["O", 0.964, 0.7865, 0.4861], ["O", 0.5151, 0.0824, 0.2707], ["Tb", 0.1717, 0.8095, 0.9348], ["O", 0.9843, 0.0178, 0.5644], ["O", 0.6688, 0.37, 0.6328], ["Ga", 0.7134, 0.3154, 0.298], ["Ga", 0.0024, 0.4513, 0.2716], ["O", 0.1904, 0.9149, 0.4365], ["O", 0.9033, 0.8059, 0.2346], ["Ga", 0.0756, 0.8932, 0.5364], ["Ga", 0.7275, 0.5432, 0.3311], ["O", 0.7949, 0.0503, 0.9419], ["O", 0.3727, 0.1453, 0.9466], ["O", 0.0096, 0.5575, 0.6556], ["O", 0.2336, 0.6235, 0.529], ["O", 0.5027, 0.2003, 0.6891], ["O", 0.4994, 0.6679, 0.1527], ["O", 0.0295, 0.6733, 0.9043], ["O", 0.0849, 0.7945, 0.6661], ["Ga", 0.5865, 0.0601, 0.6805], ["Ga", 0.9181, 0.7895, 0.8671], ["O", 0.3032, 0.2686, 0.2851], ["O", 0.4971, 0.9673, 0.7757], ["O", 0.3286, 0.3734, 0.8182], ["Ga", 0.2189, 0.7105, 0.6572], ["Ga", 0.8265, 0.0142, 0.514], ["O", 0.9975, 0.0626, 0.1987], ["Tb", 0.4041, 0.1826, 0.1387], ["O", 0.2228, 0.9745, 0.8475], ["O", 0.751, 0.0164, 0.6581], ["O", 0.3914, 0.8467, 0.9383], ["Ga", 0.7567, 0.8414, 0.2808], ["Ga", 0.4405, 0.7081, 0.2948], ["O", 0.7273, 0.9464, 0.1711], ["O", 0.1304, 0.4543, 0.3629], ["Ga", 0.087, 0.0602, 0.8503], ["Ga", 0.1271, 0.1225, 0.1178], ["Ga", 0.0447, 0.28, 0.7463], ["Tb", 0.6701, 0.738, 0.5101], ["O", 0.365, 0.8451, 0.2945], ["Ga", 0.3776, 0.0023, 0.8778], ["O", 0.1756, 0.2183, 0.558], ["O", 0.5937, 0.2641, 0.4013], ["Ga", 0.1901, 0.5987, 0.382], ["Ga", 0.0592, 0.5528, 0.804], ["Ga", 0.7066, 0.1885, 0.9613], ["O", 0.3381, 0.815, 0.6477], ["Ga", 0.5101, 0.129, 0.4218], ["O", 0.3574, 0.1182, 0.4701], ["O", 0.97, 0.3033, 0.6107], ["O", 0.1076, 0.7043, 0.3027], ["O", 0.9687, 0.1383, 0.7684], ["O", 0.7915, 0.407, 0.4035], ["O", 0.8843, 0.5058, 0.0183], ["O", 0.2132, 0.6192, 0.7945], ["O", 0.4224, 0.5918, 0.7001], ["O", 0.6926, 0.7006, 0.3184], ["O", 0.181, 0.2026, 0.793], ["O", 0.8456, 0.7437, 0.7388], ["O", 0.7543, 0.899, 0.433], ["O", 0.3399, 0.5773, 0.3209], ["Ga", 0.9287, 0.1709, 0.2917], ["O", 0.8639, 0.1523, 0.4422], ["Tb", 0.3748, 0.9078, 0.4785], ["Tb", 0.4689, 0.7662, 0.7747], ["Tb", 0.2616, 0.4265, 0.1962], ["O", 0.949, 0.3142, 0.2184], ["O", 0.5936, 0.1577, 0.0654], ["Tb", 0.8447, 0.4435, 0.5899], ["Tb", 0.3304, 0.2566, 0.649], ["O", 0.8184, 0.6234, 0.5316], ["O", 0.8069, 0.499, 0.7703], ["O", 0.0849, 0.4924, 0.1343], ["O", 0.6662, 0.4452, 0.2134], ["O", 0.8192, 0.2988, 0.9625], ["O", 0.2542, 0.0477, 0.1625], ["O", 0.845, 0.7818, 0.0028], ["O", 0.9971, 0.9237, 0.8696], ["Ga", 0.5773, 0.381, 0.5062], ["Ga", 0.7264, 0.6372, 0.7871], ["O", 0.4141, 0.3772, 0.0991], ["O", 0.0762, 0.181, 0.3712], ["Tb", 0.9603, 0.6588, 0.0936], ["O", 0.4208, 0.382, 0.5431], ["Ga", 0.9413, 0.6947, 0.6172], ["O", 0.0697, 0.8522, 0.0797], ["Ga", 0.2307, 0.1983, 0.4039], ["Ga", 0.6051, 0.3038, 0.7605], ["Ga", 0.2661, 0.2632, 0.9183], ["Ga", 0.8243, 0.0786, 0.7889], ["O", 0.0571, 0.4008, 0.8494], ["O", 0.766, 0.1821, 0.2354], ["O", 0.4229, 0.6062, 0.9371], ["O", 0.899, 0.5754, 0.2856], ["Ga", 0.9562, 0.7129, 0.3495], ["Tb", 0.9911, 0.3483, 0.0305], ["O", 0.2529, 0.7356, 0.094], ["Ga", 0.3981, 0.7244, 0.0455], ["Ga", 0.3477, 0.5283, 0.8211], ["O", 0.6113, 0.3709, 0.9024]]}, "structure_after_r2scan": {"lattice_angstrom": [[11.782, -0.225, 0.114], [-0.225, 11.453, 0.038], [0.114, 0.038, 11.672]], "sites_fractional": [["Ga", 0.0202, 0.181, 0.5193], ["O", 0.1892, 0.28, 0.0621], ["O", 0.6877, 0.1697, 0.7966], ["O", 0.4878, 0.7415, 0.4443], ["O", 0.6279, 0.7169, 0.6965], ["O", 0.0408, 0.119, 0.989], ["Ga", 0.649, 0.0728, 0.1926], ["Ga", 0.7699, 0.4484, 0.9212], ["O", 0.6763, 0.592, 0.9292], ["Tb", 0.4138, 0.5672, 0.5141], ["O", 0.5463, 0.0174, 0.5293], ["O", 0.6, 0.535, 0.4534], ["Tb", 0.5551, 0.4997, 0.0554], ["Tb", 0.192, 0.8704, 0.2295], ["Tb", 0.9095, 0.9553, 0.0623], ["O", 0.9632, 0.7924, 0.486], ["O", 0.5129, 0.0795, 0.2732], ["Tb", 0.1733, 0.809, 0.9337], ["O", 0.984, 0.02, 0.5626], ["O", 0.6674, 0.3683, 0.634], ["Ga", 0.715, 0.3132, 0.2973], ["Ga", 0.0018, 0.4534, 0.2715], ["O", 0.1932, 0.9206, 0.4338], ["O", 0.9081, 0.8105, 0.2373], ["Ga", 0.0774, 0.8994, 0.5337], ["Ga", 0.7285, 0.542, 0.3303], ["O", 0.7934, 0.0424, 0.9367], ["O", 0.3716, 0.1491, 0.9478], ["O", 0.0082, 0.5604, 0.6545], ["O", 0.2334, 0.6224, 0.5306], ["O", 0.5006, 0.1987, 0.6958], ["O", 0.4946, 0.6706, 0.1495], ["O", 0.0285, 0.6709, 0.9029], ["O", 0.0885, 0.7978, 0.6608], ["Ga", 0.5874, 0.0625, 0.6793], ["Ga", 0.9192, 0.784, 0.869], ["O", 0.3044, 0.2695, 0.2851], ["O", 0.4995, 0.9684, 0.7787], ["O", 0.3284, 0.3749, 0.8193], ["Ga", 0.2191, 0.7152, 0.655], ["Ga", 0.8286, 0.0139, 0.5142], ["O", 0.9958, 0.0653, 0.2004], ["Tb", 0.406, 0.1824, 0.1401], ["O", 0.2258, 0.978, 0.8432], ["O", 0.7495, 0.0169, 0.6556], ["O", 0.3862, 0.8494, 0.9388], ["Ga", 0.7625, 0.8427, 0.2806], ["Ga", 0.4385, 0.7103, 0.292], ["O", 0.7277, 0.9432, 0.1694], ["O", 0.1257, 0.4525, 0.3624], ["Ga", 0.0884, 0.059, 0.8485], ["Ga", 0.1262, 0.1239, 0.1181], ["Ga", 0.0461, 0.2796, 0.7461], ["Tb", 0.6698, 0.733, 0.5096], ["O", 0.3637, 0.8453, 0.2916], ["Ga", 0.3785, 0.0054, 0.8765], ["O", 0.1772, 0.2149, 0.5583], ["O", 0.5929, 0.2676, 0.4019], ["Ga", 0.1884, 0.5982, 0.3855], ["Ga", 0.0588, 0.5541, 0.8004], ["Ga", 0.7064, 0.1786, 0.9603], ["O", 0.3429, 0.8175, 0.646], ["Ga", 0.5095, 0.1309, 0.4224], ["O", 0.3581, 0.1196, 0.4717], ["O", 0.9756, 0.3059, 0.6116], ["O", 0.1068, 0.7036, 0.3095], ["O", 0.9685, 0.1357, 0.7701], ["O", 0.7874, 0.4076, 0.4047], ["O", 0.8823, 0.503, 0.0193], ["O", 0.2133, 0.6233, 0.7937], ["O", 0.4202, 0.5925, 0.696], ["O", 0.6973, 0.6985, 0.3166], ["O", 0.1783, 0.2045, 0.7964], ["O", 0.8478, 0.7446, 0.7397], ["O", 0.7553, 0.8997, 0.4319], ["O", 0.3361, 0.5767, 0.3216], ["Ga", 0.9287, 0.1711, 0.2943], ["O", 0.8668, 0.1565, 0.4444], ["Tb", 0.3762, 0.9084, 0.4753], ["Tb", 0.4701, 0.7675, 0.7758], ["Tb", 0.2587, 0.4271, 0.1948], ["O", 0.942, 0.3156, 0.2205], ["O", 0.5935, 0.1479, 0.0658], ["Tb", 0.8452, 0.4396, 0.5903], ["Tb", 0.3313, 0.2521, 0.6518], ["O", 0.8193, 0.6227, 0.5336], ["O", 0.8043, 0.4971, 0.7701], ["O", 0.0829, 0.493, 0.1329], ["O", 0.6667, 0.4437, 0.2131], ["O", 0.8179, 0.2937, 0.9601], ["O", 0.2514, 0.0506, 0.1596], ["O", 0.8482, 0.7772, 0.0062], ["O", 0.005, 0.9179, 0.8714], ["Ga", 0.5791, 0.3829, 0.5092], ["Ga", 0.7252, 0.6355, 0.7844], ["O", 0.4111, 0.3786, 0.0966], ["O", 0.0787, 0.1853, 0.3696], ["Tb", 0.9623, 0.6589, 0.0964], ["O", 0.4234, 0.3792, 0.5438], ["Ga", 0.9409, 0.6977, 0.6171], ["O", 0.0713, 0.8496, 0.0806], ["Ga", 0.2323, 0.1952, 0.4052], ["Ga", 0.6045, 0.3032, 0.7656], ["Ga", 0.2659, 0.2635, 0.9209], ["Ga", 0.8219, 0.0785, 0.7852], ["O", 0.0554, 0.4016, 0.8482], ["O", 0.7631, 0.1762, 0.2411], ["O", 0.4241, 0.6113, 0.9326], ["O", 0.9004, 0.5759, 0.2857], ["Ga", 0.9562, 0.7156, 0.3516], ["Tb", 0.9868, 0.3469, 0.0303], ["O", 0.2497, 0.7306, 0.0941], ["Ga", 0.3936, 0.7244, 0.0447], ["Ga", 0.3446, 0.532, 0.8198], ["O", 0.6125, 0.3684, 0.9073]]}, "run_times": ["r²SCAN and HSE06 on the channel's crystal in our DFT code (8 atoms): 8 s on 16 vCPUs (Intel Xeon).", "melt, quench and vibrations of the glass with PET-MAD, 6 runs (115 atoms): 1,170 to 2,497 s each on 4 vCPUs (AMD EPYC, Intel Xeon).", "r²SCAN relaxation of the glass in our DFT code, 6 runs (115 atoms): 179 to 767 s each on 16 vCPUs (Intel Xeon).", "levels of the glass in our DFT code, once with HSE06 and twice with dielectric-dependent PBE0, 6 runs (115 atoms): 615 to 2,242 s each on 16 vCPUs (Intel Xeon).", "melt and quench of the insulator on the channel with PET-MAD, 10 runs (280 atoms): 1,416 to 3,960 s each on 16 vCPUs (AMD EPYC).", "r²SCAN relaxation of the stack in our DFT code, 10 runs (376 atoms): 241 to 422 s each on 16 vCPUs (Intel Xeon)."]}